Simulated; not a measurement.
{"material": "P-3m1 Ta₂C(01-11) on P6₃/mmc Ti(10-10)", "family": "joints between two conductors", "design": {"substrate": "Ti", "film": "Ta2C", "fit": 1}, "method": "One abrupt interface between two stoichiometric slabs in vacuum, at 0 K, with the film strained to the substrate. Indices are on the axes of each space group's standard setting. Each crystal was relaxed beforehand in r²SCAN+rVV10 in VASP. The learned potential PET-MAD ranked its faces and endings, and with D3 chose the arrangement, and but for magnetic metals and some other magnets set the film's thinning and inner displacements and each slab's far face, which DFT holds as they are. r²SCAN+rVV10 in our DFT code (PAW, 480 eV, dipole correction) relaxed up to 6 Å on each side of the interface, and the same atoms of each slab alone, for up to three pairs of endings. The values are those of the pair with the highest work of separation less the cost of its two cuts, which is the potential's less what the bare slabs gain in DFT.", "check_against_measurements": {"summary": "The works were compared with published values for 30 pairs. The 6 pairs of solid elements, whose values rest on estimated surface energies, were 0.27 J/m² off (root mean square), but the 24 of a metal on a carbide, nitride or boride, mostly measured as liquid drops and then raised by 28% (the median by which the solid metals' calculated surface energies exceed their liquids' measured surface tensions), were 1.3 J/m² too high on average, and their differences hardly beat predicting none (1.15 against 1.26 J/m²). The work functions of 41 faces, nearly all of elements, were 0.31 eV off, and 0.11 eV too low on average. Works between other compounds, and the distance, are unchecked. About a fifth of the library was added after this comparison: most of its magnets, ordered alloys and semimetals, every crystal of over 24 atoms, and those with Pr, Nd or a noble gas.", "properties": {"work of separation": {"bar": "missed, with an error in a change of 1.18 J/m², against a bar of 0.45 and 1.44 for predicting no change", "least_change_taken_as_resolved": "1.45 J/m²"}, "contact potential": {"bar": "missed, with an error in a change of 0.41 eV, against a bar of 0.30 and 0.82 for predicting no change", "least_change_taken_as_resolved": "0.45 eV"}}}, "warnings": ["Nothing tests how far the two crystals would react in time, or whether this interface could be grown. Other faces, endings or oxygen contents can give very different values."], "substrate": {"formula": "Ti", "space_group": "P6_3/mmc", "lattice_lengths_A": [2.93, 2.93, 4.638], "face": "(10-10)", "cells_in_the_ending": 1, "outer_planes_before_relaxing": "Ti, Ti at 0.8 Å, Ti at 2.5 Å", "bare_work_function_eV": 3.99}, "film": {"formula": "Ta2C", "space_group": "P-3m1", "lattice_lengths_A": [3.103, 3.103, 4.935], "face": "(01-11)", "cells_in_the_ending": 1, "outer_planes_before_relaxing": "TaC, Ta at 0.4 Å, TaC at 2.5 Å, Ta at 2.7 Å", "on_the_relaxed_bare_face": "each element's outermost atom lies at a depth of 0.0 Å for C and 0.1 Å for Ta", "note": "The lattice lengths are the unstrained crystal's, and the bare levels the strained film's.", "bare_work_function_eV": 4.57}, "fit": "3 cells of Ta₂C(01-11) on 4 of Ti(10-10), with [1-101] along [2-42-3], in 54.4 Å² and 85 atoms; the film is strained by +4.3% and −0.4% in the plane and −1.3% along its normal", "values": {"work_of_separation_J_per_m2": 4.47, "shortest_distance_across_A": 2.15, "contact_potential_eV": 0.58}, "standard_errors": {}, "definitions": {"work_of_separation_J_per_m2": "The energy to part the interface into two relaxed slabs, with the film still strained.", "shortest_distance_across_A": "The shortest distance between an atom of the substrate and one of the film.", "contact_potential_eV": "The film's work function less the substrate's, on the bare faces that join."}, "search": ["the learned potential PET-MAD, with D3's dispersion, relaxed 32 placings, and has a work of separation of 4.93 J/m² for this one", "Ti ends, before relaxing and in one cell of its face, in Ti, Ti at 0.8 Å, Ti at 2.5 Å", "Ta₂C ends, before relaxing and in one cell of its face, in TaC, Ta at 0.4 Å, TaC at 2.5 Å, Ta at 2.7 Å"], "other_endings": [], "bonding": "shortest distance across 2.15 Å (C–Ti, the film's atom first); contacts within 1.17 times their covalent radii and 0.7 Å of both atoms' shortest: C–Ti 5.5 per nm² at 2.15–2.36 Å, Ta–Ti 23.9 per nm² at 2.64–3.39 Å", "structure": {"cell_A": [[5.86, 4.638, 0.0], [-5.86, 4.638, 0.0], [0.0, 0.0, 35.84]], "symbols": "Ti Ti Ti Ti Ti Ti Ti Ti Ti Ti Ti Ti Ti Ti Ti Ti Ti Ti Ti Ti Ti Ti Ti Ti Ti Ti Ti Ti Ti Ti Ti Ti Ti Ti Ti Ti Ti Ti Ti Ti Ta C Ta Ta C Ta Ta C Ta Ta C Ta Ta C Ta Ta C Ta Ta C Ta Ta C Ta Ta C Ta Ta C Ta Ta C Ta Ta C Ta Ta C Ta Ta C Ta Ta C Ta", "substrate_atoms": 40, "positions_from_the_learned_potential_A": [[-0.01, 8.12, 6.86], [-1.47, 5.8, 7.66], [4.39, 3.48, 9.25], [-2.93, 5.8, 10.07], [-0.0, 8.12, 11.75], [-1.46, 5.8, 12.6], [-1.41, 8.11, 14.19], [-2.96, 5.9, 15.12], [-0.25, 8.11, 16.45], [-1.5, 5.89, 17.41], [2.92, 3.48, 6.86], [1.46, 1.16, 7.66], [1.46, 3.48, 9.25], [-0.0, 1.16, 10.07], [2.93, 3.48, 11.75], [-4.39, 5.8, 12.6], [1.47, 3.47, 14.26], [0.02, 1.27, 15.06], [2.88, 3.47, 17.2], [-4.41, 5.24, 17.52], [-2.94, 3.48, 6.86], [1.46, 5.8, 7.66], [1.46, 8.12, 9.25], [-0.0, 5.8, 10.07], [-2.93, 3.48, 11.75], [1.46, 5.8, 12.6], [-4.3, 3.47, 14.42], [0.01, 5.68, 15.05], [-2.45, 3.47, 16.78], [1.45, 6.34, 17.52], [-0.01, 3.48, 6.86], [4.39, 5.8, 7.66], [-1.47, 3.48, 9.25], [2.93, 5.8, 10.07], [-0.0, 3.48, 11.75], [-1.46, 1.16, 12.6], [-1.49, 3.47, 14.29], [2.91, 5.68, 15.12], [0.28, 3.47, 17.12], [4.36, 5.68, 17.41], [-3.5, 4.99, 28.9], [0.88, 4.99, 28.98], [-0.64, 6.54, 28.69], [1.02, 4.99, 26.67], [-0.55, 6.54, 26.58], [-2.13, 5.0, 26.42], [-0.32, 6.54, 24.4], [-1.89, 5.01, 24.24], [2.39, 1.93, 24.07], [-1.67, 5.0, 22.09], [-3.24, 6.56, 21.91], [1.05, 6.58, 21.77], [-3.06, 6.57, 19.76], [1.27, 3.47, 19.4], [-0.29, 5.0, 19.58], [2.36, 6.54, 28.9], [0.88, 1.9, 28.98], [-0.64, 3.45, 28.69], [1.02, 1.9, 26.67], [-0.55, 3.45, 26.58], [-2.13, 1.91, 26.42], [-0.32, 3.45, 24.4], [-1.89, 1.92, 24.24], [-3.47, 3.48, 24.07], [-1.67, 1.93, 22.08], [-3.24, 3.47, 21.87], [1.07, 3.47, 21.75], [-3.08, 3.47, 19.68], [-4.63, 5.02, 19.61], [-0.29, 1.93, 19.58], [2.36, 3.44, 28.9], [0.88, 8.08, 28.98], [5.22, 4.99, 28.69], [1.02, 8.09, 26.67], [5.31, 5.0, 26.58], [3.73, 3.46, 26.42], [-0.32, 0.35, 24.4], [3.97, 3.46, 24.24], [2.39, 5.02, 24.07], [4.21, 3.46, 22.05], [2.62, 5.02, 21.91], [-4.81, 5.0, 21.77], [2.8, 5.0, 19.76], [1.23, 6.55, 19.6], [-0.36, 8.11, 19.29]], "relaxed_positions_A": [[-0.01, 8.12, 6.86], [-1.47, 5.8, 7.66], [4.39, 3.48, 9.25], [-2.93, 5.8, 10.07], [0.0, 8.12, 11.75], [-1.46, 5.8, 12.6], [-1.47, 8.11, 14.22], [-2.95, 5.86, 15.12], [-0.18, 8.11, 16.46], [-1.52, 5.91, 17.49], [2.92, 3.48, 6.86], [1.46, 1.16, 7.66], [1.46, 3.48, 9.25], [-0.0, 1.16, 10.07], [2.93, 3.48, 11.75], [-4.39, 5.8, 12.6], [1.48, 3.48, 14.32], [-0.01, 1.27, 15.08], [2.95, 3.47, 17.13], [-4.39, 5.24, 17.55], [-2.94, 3.48, 6.86], [1.46, 5.8, 7.66], [1.46, 8.12, 9.25], [-0.0, 5.8, 10.07], [-2.93, 3.48, 11.75], [1.46, 5.8, 12.6], [-4.35, 3.48, 14.34], [-0.01, 5.68, 15.08], [-2.36, 3.47, 16.81], [1.47, 6.34, 17.55], [-0.01, 3.48, 6.86], [4.39, 5.8, 7.66], [-1.47, 3.48, 9.25], [2.93, 5.8, 10.07], [0.0, 3.48, 11.75], [-1.46, 1.16, 12.6], [-1.49, 3.48, 14.26], [2.91, 5.73, 15.12], [0.37, 3.47, 17.34], [4.34, 5.68, 17.49], [-3.47, 4.99, 28.96], [0.91, 5.0, 29.04], [-0.6, 6.55, 28.74], [1.05, 5.0, 26.73], [-0.51, 6.55, 26.64], [-2.09, 5.01, 26.48], [-0.28, 6.54, 24.46], [-1.86, 5.01, 24.3], [2.42, 1.94, 24.13], [-1.66, 5.0, 22.14], [-3.23, 6.56, 21.98], [1.06, 6.58, 21.83], [-3.1, 6.59, 19.81], [1.21, 3.47, 19.54], [-0.34, 5.03, 19.68], [2.39, 6.54, 28.96], [0.91, 1.91, 29.04], [-0.6, 3.45, 28.74], [1.05, 1.91, 26.73], [-0.51, 3.46, 26.64], [-2.09, 1.92, 26.48], [-0.28, 3.45, 24.46], [-1.86, 1.92, 24.3], [-3.44, 3.48, 24.13], [-1.66, 1.94, 22.14], [-3.24, 3.47, 21.94], [1.07, 3.47, 21.83], [-3.1, 3.47, 19.74], [-4.66, 5.02, 19.66], [-0.34, 1.92, 19.68], [2.39, 3.45, 28.96], [0.91, 8.09, 29.04], [5.26, 5.0, 28.74], [1.05, 8.09, 26.73], [5.35, 5.0, 26.64], [3.77, 3.46, 26.48], [-0.28, 0.36, 24.46], [4.0, 3.47, 24.3], [2.42, 5.03, 24.13], [4.22, 3.47, 22.1], [2.63, 5.02, 21.98], [-4.8, 5.0, 21.83], [2.76, 4.99, 19.81], [1.2, 6.56, 19.66], [-0.38, 8.11, 19.37]], "largest_force_eV_per_A": 0.062}, "run_times": ["structure search with the learned potential PET-MAD and D3 (85 atoms): 98 s on 16 vCPUs (Intel Xeon).", "r²SCAN+rVV10 relaxation of a slab in our DFT code, 3 runs (40 to 85 atoms): 43 to 156 s each on 16 vCPUs (AMD EPYC, Intel Xeon).", "r²SCAN+rVV10 single point of a slab in our DFT code, 3 runs (40 to 85 atoms): 44 to 289 s each on 16 vCPUs (AMD EPYC)."]}